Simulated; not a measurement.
{"formula": "Rb2K2HgAs2", "space_group": "R-3m", "property": "relaxed structure and formation energy", "method": {"name": "r²SCAN+rVV10", "program": "our DFT code"}, "notes": ["A learned potential took the relaxation's first steps, and DFT finished it. No distortion of lower symmetry was looked for, except any that an order of spins or orbitals brings, so the crystal may be unstable against one.", "The values with spin–orbit coupling rest on a further run, with no atom moved. All the others leave it out. In our tests on six compounds, our DFT code and VASP differed by 0.01 eV per atom on average in the coupling's effect on the formation energy.", "The hull is built from a list of measured and predicted phases of these elements, in the same method. Most of those were relaxed by a learned potential and then loosely by DFT, which in a few left the potential's cell as it was.", "Our list of phases has no other structure of this formula, so none was compared.", "Without spin–orbit coupling, a narrow gap in r²SCAN+rVV10 of a compound of Sb, Te, Hg or Tl can be too wide as well as too narrow."], "structure": {"cell": {"a": 5.778, "c": 28.701}, "sites": [["Rb", "6c", 0, 0, 0.2064], ["K", "6c", 0, 0, 0.385], ["Hg", "3a", 0, 0, 0], ["As", "6c", 0, 0, 0.0864]], "relaxed_in": "r²SCAN+rVV10", "before_relaxation": {"source": "a calculated one from the Open Quantum Materials Database", "space_group": "R-3m", "cell": {"a": 5.898, "c": 29.012}, "sites": [["Rb", "6c", 0, 0, 0.208], ["K", "6c", 0, 0, 0.388], ["Hg", "3a", 0, 0, 0], ["As", "6c", 0, 0, 0.087]]}}, "values": {"formation_energy_eV_per_atom": -0.538, "energy_above_hull_meV_per_atom": 4, "cohesive_energy_eV_per_atom": 2.02, "band_gap_eV": 0.92, "gap_is_direct": false, "least_direct_gap_eV": 1.02, "density_g_per_cm3": 3.6, "volume_Å3_per_atom": 39.51, "magnetic_order": "none", "formation_energy_with_spin_orbit_eV_per_atom": -0.55, "band_gap_with_spin_orbit_eV": 0.92, "least_direct_gap_with_spin_orbit_eV": 0.94, "dimensions_of_bonding": 3, "is_polar": false, "nearest_neighbours_Å": {"Hg–As": 2.48, "Rb–As": 3.45, "K–As": 3.48}, "neighbours": {"Rb": "4 As (1 at 3.45 and 3 at 3.53 Å) [RbAs₄ tetrahedron]", "K": "3 As at 3.48 Å [KAs₃, with angles of 112°]", "Hg": "2 As at 2.48 Å (180° apart)", "As": "1 Hg at 2.48 Å, 4 Rb (1 at 3.45 and 3 at 3.53 Å) and 3 K at 3.48 Å [AsHgRb₄K₃ cube]"}, "shortest_distances_of_other_pairs_Å": {"K–Hg": 3.65, "Rb–K": 3.97}, "lowest_mixture_of_other_formulas": [{"formula": "K4HgAs2", "space_group": "R-3m", "share_of_atoms": 0.5, "formation_energy_eV_per_atom": -0.549, "structure_is_from": "the Materials Project"}, {"formula": "Rb4HgAs2", "space_group": "R-3m", "share_of_atoms": 0.5, "formation_energy_eV_per_atom": -0.534, "structure_is_by_analogy": true}], "energy_above_that_mixture_meV_per_atom": 4}, "notes_on_the_results": {"notes": ["The formation energy is relative to bcc Rb, bcc K, solid Hg and grey As.", "No moments survive from a start with parallel spins.", "The band gap is indirect, from the zone-boundary point k = (0.5, 0, 0.5) to Γ. The least direct gap lies at Γ. Here k is in the reciprocal axes of the conventional cell."], "on_the_method": {"known_error": "On compounds with a large volume per atom in our tests, it missed measured formation enthalpies by 0.06 eV per atom and volumes by 1.7% on average. Its competing phases and elements may have used any of our builds. Put on one zero, their energies agreed within 0.13 meV per atom in nine of ten, but about one magnetic run in fifty ended in another state."}}, "run_times": {"relaxation_and_ground_state": ["The learned potential PET-MAD, first guess at the structure, which DFT may not use (7 atoms): 13 s on 4 vCPUs (Intel Xeon).", "Our DFT code, r²SCAN+rVV10 single point, 3 runs (7 atoms): from 6 s (49 k-points) to 27 s (200 k-points) on 4 vCPUs, summing to 51 s.", "Our DFT code, r²SCAN+rVV10 relaxation (7 atoms, 64 k-points, 6 steps): 15 s on 4 vCPUs (Intel Xeon).", "Our DFT code, r²SCAN+rVV10 relaxation (7 atoms, 196 k-points, 2 steps): 9 s on 16 vCPUs (Intel Xeon).", "Our DFT code, r²SCAN+rVV10 single point with band energies (7 atoms, 108 k-points, bands at 69 k-points): 7 s on 16 vCPUs (AMD EPYC).", "Our DFT code, r²SCAN+rVV10 single point with band energies, 2 runs (7 atoms, 108 k-points): 15 s (bands at 11 k-points) and 16 s (bands at 19 k-points) on 4 vCPUs.", "Our DFT code, r²SCAN+rVV10+SOC single point with band energies (7 atoms, 49 k-points, bands at 8 k-points): 7 s on 16 vCPUs (AMD EPYC).", "Together these used 13 vCPU-minutes."]}}